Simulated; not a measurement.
{"formula": "BiMnNbO5", "space_group": "P-1", "property": "magnetic ordering temperature, exchange couplings and magnons", "method": {"name": "r²SCAN+U (U = 1.7 eV on Mn) fit to collinear orders' energies, with a classical Monte Carlo", "program": "The DFT code and UppASD 6.0.2", "known_error": "On oxides and fluorides with a U it was mostly too low, and came within a quarter of the measured ordering temperature for 7 of 9 in our first test but only 1 of 11 in a second, where it gave 0.1 to 2 times the measured one, and it was far too high for a ferromagnetic iodide."}, "notes": ["The couplings are from the energies of collinear orders, with the relaxed crystal held. 21 runs were made, in cells of up to 32 atoms. The k-meshes have 24 to 48 points.", "The magnons are from linear spin-wave theory without anisotropy.", "The Curie–Weiss temperature is much rougher than an ordering temperature, and can have the wrong sign where couplings compete.", "A coupling's neighbours are the number of such pairs that an atom of its first site has, on average.", "With the same couplings, quantum spins S would have mean-field and Curie–Weiss temperatures (S + 1)/S times as large as these classical ones.", "With a U the couplings and magnons may still be too strong. Classical spins order too low, which can hide that in the temperature.", "The values leave out spin–orbit coupling.", "The remaining notes are on the crystal's structure and ground state.", "In our tests on oxides, the gap in r²SCAN with a U missed measured ones by 0.5 eV on average, and was about as often too wide as too narrow.", "With spin–orbit coupling a gap in r²SCAN+U is usually too narrow, so it needn't be nearer the real one than the gap without.", "r²SCAN+U can choose the wrong magnetic order, or give one to a crystal that really has none."], "caution": "Some of these results are doubtful; see the notes after them.", "values": {"neel_temperature_K": null, "mean_field_temperature_K": 17, "curie_weiss_temperature_K": -12, "model_keeps_the_order": true, "magnon_bandwidth_meV": 2.4, "fastest_magnon_speed_km_per_s": 1.0, "slowest_magnon_speed_km_per_s": 0.11, "mean_spins_with_what_they_induce_μB": {"Mn": 5.0}, "chief_couplings": [{"pair": "Mn–Mn", "distance_Å": 3.38, "neighbours": 1, "spins": "parallel", "J_meV": 1.27}, {"pair": "Mn–Mn", "distance_Å": 5.12, "neighbours": 1, "spins": "opposed", "J_meV": -1.04}, {"pair": "Mn–Mn", "distance_Å": 5.12, "neighbours": 1, "spins": "parallel", "J_meV": -0.38}, {"pair": "Mn–Mn", "distance_Å": 5.4, "neighbours": 1, "spins": "opposed", "J_meV": -0.31}, {"pair": "Mn–Mn", "distance_Å": 5.43, "neighbours": 2, "spins": "opposed", "J_meV": -0.6}, {"pair": "Mn–Mn", "distance_Å": 5.97, "neighbours": 1, "spins": "opposed", "J_meV": -1.16}, {"pair": "Mn–Mn", "distance_Å": 6.03, "neighbours": 1, "spins": "parallel", "J_meV": -0.23}]}, "structure": {"cell": {"a": 5.435, "b": 7.114, "c": 7.24, "alpha": 109.85, "beta": 107.92, "gamma": 95.36}, "sites": [["Bi", "2i", 0.0909, 0.2492, 0.0295], ["Mn", "2i", 0.3318, 0.8707, 0.7385], ["Nb", "2i", 0.3417, 0.3147, 0.6091], ["O", "2i", 0.0778, 0.2827, 0.3559], ["O", "2i", 0.2242, 0.1565, 0.7384], ["O", "2i", 0.2623, 0.0009, 0.0511], ["O", "2i", 0.3693, 0.7613, 0.4403], ["O", "2i", 0.4546, 0.5925, 0.7894]], "relaxed_in": "r²SCAN+U (U = 1.7 eV on Mn)", "starting_structure": "a calculated one from the Open Quantum Materials Database"}, "ground_state": {"method": "r²SCAN+U", "program": "dft", "energy_above_hull_meV_per_atom": 48, "magnetic_order": "antiferromagnetic"}, "notes_on_the_results": {"notes": ["They are fitted to E = −Σ J e·e over pairs of unit vectors, so a positive J favours parallel spins. There are 7 couplings, out to 6.0 Å, which take in those of longer bonds. The fit misses the energies by 0.04 meV per spin, where those energies span 3.8 meV per spin. So large a misfit could hide weak couplings that matter, so the results are rough.", "All of one atom's couplings add up to: Mn +4.38 meV. In such a sum each counts as positive where it favours this order. In the model, parallel spins lie 3.7 meV per spin above this order, with the structure held.", "In the model this order is stable against every small turn, so no spiral, canting or other order lies lower.", "In a classical Monte Carlo (UppASD) it orders at 8.2 K, against 17 K in mean field. In one direction the order has next to no stiffness, so the Monte Carlo's figure depends much on the shape of the sample that was simulated, and isn't given as a value.", "The remaining notes are on the crystal's structure and ground state.", "The ground state's band edges weren't searched for again with spin–orbit coupling, so its gap with that may be too wide."]}, "run_times": {"this_property": ["r²SCAN+U single point, 21 runs (spin-polarised): from 10 s (16 atoms, 48 k-points) to 23 s (32 atoms, 24 k-points) on 16 vCPUs (AMD EPYC), summing to 5.9 min.", "UppASD, classical Heisenberg Monte Carlo temperature scan with the model's ground state and spin waves (4 spins and 16 couplings per cell, supercells of some thousands of spins): 33 s on 16 vCPUs (AMD EPYC).", "Together these used 1.7 vCPU-hours."]}}